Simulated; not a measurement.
{"formula": "Ti3CuGa2", "space_group": "Cmmm", "property": "relaxed structure and formation energy", "method": {"name": "r²SCAN", "program": "dft", "known_error": "On alloys and other crystals with few anions or none in our tests, it missed measured formation enthalpies by 0.05 eV per atom and volumes by 1.5% on average. Its competing phases and elements may have used any of our builds. Put on one zero, their energies agreed within 0.13 meV per atom in nine of ten, but about one magnetic run in fifty ended in another state."}, "notes": ["A learned potential took the relaxation's first steps, and DFT finished it. No distortion of lower symmetry was looked for, except any that an order of spins or orbitals brings, so the crystal may be unstable against one.", "The hull is built from a list of measured and predicted phases of these elements, in the same method. Most of those were relaxed by a learned potential and then loosely by DFT, which in a few left the potential's cell as it was.", "In our tests the cohesive energies of 22 transition metals missed by 0.4 eV per atom on average, and a compound carries its elements' errors in proportion.", "The states at the Fermi level are averaged over about 0.1 eV.", "A label such as Ti1 counts that element's sites, in the structure's order.", "The formation energy is relative to ω-Ti (lower in r²SCAN than its usual form), fcc Cu and α-Ga.", "Our list of phases has no other structure of this formula, so none was compared.", "r²SCAN can give a metal moments that are too large, or that the real one lacks, and can choose the wrong order."], "structure": {"cell": {"a": 3.942, "b": 11.889, "c": 3.891}, "sites": [["Ti", "2a", 0, 0, 0], ["Ti", "4i", 0, 0.3344, 0], ["Cu", "2c", 0.5, 0, 0.5], ["Ga", "4j", 0, 0.1612, 0.5]], "relaxed_in": "r²SCAN", "before_relaxation": {"source": "a calculated one from the Alexandria database", "space_group": "Cmmm", "cell": {"a": 3.942, "b": 11.99, "c": 3.888}, "sites": [["Ti", "2a", 0, 0, 0], ["Ti", "4i", 0, 0.3331, 0], ["Cu", "2c", 0.5, 0, 0.5], ["Ga", "4j", 0, 0.161, 0.5]]}}, "values": {"formation_energy_eV_per_atom": -0.412, "energy_above_hull_meV_per_atom": 23, "cohesive_energy_eV_per_atom": 4.35, "band_gap_eV": 0.0, "states_at_fermi_level_per_eV_per_atom": 0.44, "unenhanced_sommerfeld_coefficient_mJ_per_K2_per_mol_of_atoms": 1.04, "density_g_per_cm3": 6.31, "volume_Å3_per_atom": 15.2, "magnetic_order": "antiferromagnetic", "kind_of_order_is_decided_in_this_method": true, "net_moment_μB_per_formula_unit": 0.0, "dimensions_of_bonding": 3, "is_polar": false, "nearest_neighbours_Å": {"Ti–Ga": 2.73, "Cu–Ga": 2.75, "Ti–Cu": 2.77}, "neighbours": {"Ti1": "4 Ga at 2.73 Å, 4 Cu at 2.77 Å and 4 Ti at 2.79 Å [cuboctahedron]", "Ti2": "2 Cu at 2.77 Å, 6 Ga (4 at 2.77 and 2 at 2.83 Å) and 4 Ti (2 at 2.79 and 2 at 2.81 Å) [cuboctahedron]", "Cu": "4 Ga at 2.75 Å and 8 Ti at 2.77 Å [cuboctahedron]", "Ga": "8 Ti (2 at 2.73, 4 at 2.77 and 2 at 2.83 Å), 2 Cu at 2.75 Å and 2 Ga at 2.89 Å [cuboctahedron]"}, "shortest_distances_of_other_pairs_Å": {"Cu–Cu": 3.89}, "lowest_mixture_of_other_formulas": [{"formula": "Ti5Ga3", "space_group": "I4/mcm", "share_of_atoms": 0.606, "formation_energy_eV_per_atom": -0.507, "structure_is_from": "the Materials Project"}, {"formula": "TiCuGa", "space_group": "P6_3/mmc", "share_of_atoms": 0.318, "formation_energy_eV_per_atom": -0.379, "structure_is_by_analogy": true}, {"formula": "TiCu4", "space_group": "Pnma", "share_of_atoms": 0.076, "formation_energy_eV_per_atom": -0.091, "structure_is_from": "the Materials Project"}], "energy_above_that_mixture_meV_per_atom": 23}, "notes_on_the_results": {"notes": ["The relaxed crystal is itself among the listed phases, one from Alexandria."]}, "run_times": {"relaxation_and_ground_state": ["The learned potential PET-MAD, first guess at the structure, which DFT may not use (6 atoms): 9 s on 4 vCPUs (Intel Xeon).", "r²SCAN single point, 15 runs: from 6 s (6 atoms, 324 k-points, light settings) to 32 s (12 atoms, 200 k-points, spin-polarised, light settings) on 4 vCPUs (AMD EPYC), summing to 4.8 min.", "r²SCAN single point, 7 runs (spin-polarised): from 12 s (12 atoms, 200 k-points, light settings) to 39 s (12 atoms, 486 k-points) on 16 vCPUs (AMD EPYC), summing to 2.6 min.", "r²SCAN relaxation, 4 runs (spin-polarised): from 13 s (6 atoms, 400 k-points, 5 steps) to 44 s (12 atoms, 486 k-points, 4 steps) on 16 vCPUs (AMD EPYC), summing to 2.1 min.", "r²SCAN single point (12 atoms, 200 k-points, spin-polarised, light settings): 41 s on 16 vCPUs (AMD EPYC).", "r²SCAN single point with band energies (12 atoms, 540 k-points, bands at 204 k-points, spin-polarised): 42 s on 16 vCPUs (AMD EPYC).", "Together these used 1.9 vCPU-hours."]}}